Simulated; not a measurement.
{"formula": "C28H26N4NiS4", "space_group": "P-1", "property": "band gap", "method": {"name": "HSE06, without phonons or spin–orbit coupling, but for the values that name the coupling", "program": "dft", "known_error": ""}, "notes": ["Coordinates of k are in the reciprocal axes of the conventional cell."], "structure": {"cell": {"a": 6.297, "b": 9.748, "c": 11.407, "alpha": 74.2, "beta": 81.11, "gamma": 72.31}, "sites": [["N", "2i", 0.4118, 0.1509, 0.1343], ["N", "2i", 0.4464, 0.2302, 0.5246], ["H", "2i", 0.0559, 0.1534, 0.3341], ["H", "2i", 0.0998, 0.7369, 0.4849], ["H", "2i", 0.1658, 0.3097, 0.6314], ["H", "2i", 0.141, 0.6426, 0.2587], ["H", "2i", 0.1531, 0.4741, 0.129], ["H", "2i", 0.1378, 0.6939, 0.853], ["H", "2i", 0.15, 0.527, 0.7204], ["H", "2i", 0.3164, 0.785, 0.9704], ["H", "2i", 0.2941, 0.8547, 0.5924], ["H", "2i", 0.3188, 0.9387, 0.7589], ["H", "2i", 0.4174, 0.3228, 0.9794], ["H", "2i", 0.4831, 0.9587, 0.2727], ["H", "2i", 0.4867, 0.6401, 0.3378], ["Ni", "1a", 0, 0, 0], ["C", "2i", 0.0781, 0.2362, 0.4878], ["C", "2i", 0.1645, 0.1753, 0.3878], ["C", "2i", 0.2259, 0.2619, 0.5527], ["C", "2i", 0.2712, 0.1043, 0.09], ["C", "2i", 0.2989, 0.567, 0.2364], ["C", "2i", 0.3056, 0.473, 0.1632], ["C", "2i", 0.2959, 0.6206, 0.8271], ["C", "2i", 0.3032, 0.5264, 0.7531], ["C", "2i", 0.3938, 0.142, 0.3565], ["C", "2i", 0.502, 0.0707, 0.2526], ["C", "2i", 0.4939, 0.5669, 0.2799], ["C", "2i", 0.5259, 0.1715, 0.4287], ["C", "2i", 0.4886, 0.7316, 0.9399], ["C", "2i", 0.5082, 0.3768, 0.1324], ["S", "2i", 0.1546, 0.9639, 0.1687], ["S", "2i", 0.1769, 0.1724, 0.9463]], "relaxed_in": "r²SCAN+rVV10", "starting_structure": "a measured one from the Crystallography Open Database"}, "values": {"band_gap_eV": 3.47, "gap_type": "direct", "valence_top_at": "zone-boundary point k = (0, 0.5, 0)", "conduction_bottom_at": "zone-boundary point k = (0, 0.5, 0)", "least_direct_gap_eV": 3.47, "band_gap_with_spin_orbit_eV": 3.46}, "ground_state": {"method": "r²SCAN+rVV10", "program": "dft", "energy_above_hull_meV_per_atom": 195, "band_gap_eV": 1.87, "magnetic_order": "none"}, "notes_on_the_results": {"notes": ["The valence bands are as high at the zone-boundary point k = (0, 0.5, 0.5), to within 0.01 eV.", "The gap with spin–orbit coupling is HSE06's, less the 0.01 eV that the coupling takes from the gap in r²SCAN on this structure.", "The remaining notes are on the crystal's structure and ground state.", "Its volume ends 7% smaller than in the measured structure from which it began. The calculation leaves out thermal and zero-point expansion."]}, "run_times": {"this_property": ["HSE06 single point with band energies (63 atoms, 18 k-points, bands at 6 k-points): 45 s on 32 vCPUs (Intel Xeon).", "r²SCAN single point, 2 runs (63 atoms): 19 s (24 k-points) and 33 s (72 k-points) on 16 vCPUs (Intel Xeon).", "r²SCAN single point with band energies, 2 runs (63 atoms, 24 k-points): 19 s (bands at 22 k-points) and 26 s (bands at 54 k-points) on 16 vCPUs (Intel Xeon).", "r²SCAN+SOC single point with band energies (63 atoms, 24 k-points, with a search for the band edges over many further k-points): 21 s on 16 vCPUs (AMD EPYC).", "Together these used 55 vCPU-minutes.", "Of these, the runs added for a study of the band edges with spin–orbit coupling (methods run: r²SCAN, r²SCAN+SOC) used 31 vCPU-minutes.", "A calculation may also rest on runs that weren't added for it."]}}